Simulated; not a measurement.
{"formula": "Na2S", "space_group": "Fm-3m", "property": "relaxed structure and ground state", "method": {"name": "PBE0", "program": "dft", "in_general": "The crystal is relaxed with density functional theory in a plane-wave PAW code, using PBE0, a hybrid functional with a quarter of exact exchange, with spin. DFT starts from a learned potential's guess (PET-MAD or PET-OMat) where that lies near the starting structure, and from the starting structure too where the guess goes far. A few collinear magnetic orders are tried wherever a moment survives, and the relaxation keeps the starting symmetry unless such an order lowers it. All this is at 0 K, for perfectly ordered crystals, without zero-point energy, spin–orbit coupling, a Hubbard U or long-range dispersion forces. Here r²SCAN relaxes each crystal first and searches its magnetic orders. PBE0 then relaxes it again on a coarser k-mesh, and its energy is corrected to the usual mesh by the change that r²SCAN shows between the two. In HSE06, where we tested it, that leaves an error of about 2 meV per atom in an insulator, and up to 20 in a metal. Where both functionals give a crystal no moments and a gap of over 0.15 eV, and r²SCAN shows that the coarser mesh displaces its structure, that is corrected in the same way."}, "values": {"volume_Å3_per_atom": 23.12, "density_g_per_cm3": 1.87, "formation_energy_eV_per_atom": -1.186, "band_gap_eV": 4.19, "least_direct_gap_eV": 4.19, "magnetic_order": "none"}, "structure": {"cell": {"a": 6.522}, "sites": [["Na", "8c", 0.25, 0.25, 0.25], ["S", "4a", 0, 0, 0]], "relaxed_in": "PBE0", "starting_structure": "a measured one from the Crystallography Open Database", "before_relaxation": {"space_group": "Fm-3m", "cell": {"a": 6.547}, "sites": [["Na", "8c", 0.25, 0.25, 0.25], ["S", "4a", 0, 0, 0]]}}, "measured": ["Measured at an unlisted temperature: a = 6.547 Å (Bonneau et al., Inorganic Chemistry 31, 2127, 1992; COD 4344366). The relaxed volume is 1.1% smaller."], "notes_on_the_results": {"notes": ["Relaxed Na₂S: space group Fm-3m, 3 atoms in the primitive cell, 23.12 Å³ per atom, 1.87 g/cm³", "Neighbours: Na has 4 S at 2.82 Å [NaS₄ tetrahedron]. S has 8 Na at 2.82 Å [SNa₈ cube]. The shortest Na–Na distance is 3.26 Å.", "Formation energy: −1.186 eV per atom, from bcc Na (space group Im-3m) and orthorhombic S₈ (space group Fddd).", "Magnetism: no moments.", "r²SCAN had relaxed the crystal to 22.99 Å³ per atom.", "Band gap (PBE0): 4.19 eV, direct, at Γ. On this structure r²SCAN's gap is 3.07 eV, and direct."]}, "run_times": {"this_calculation": ["r²SCAN single point, 4 runs (3 atoms): from 3 s (5×5×5 k-mesh, spin-polarised) to 3 s (4×4×4 k-mesh) on 4 vCPUs (AMD EPYC), summing to 12 s.", "r²SCAN relaxation (3 atoms, 5×5×5 k-mesh, 3 steps): 3 s on 4 vCPUs (AMD EPYC).", "PBE0 relaxation (3 atoms, 4×4×4 k-mesh, 4 steps): 13 s on 16 vCPUs (Intel Xeon).", "r²SCAN single point with band energies, 2 runs (3 atoms, 5×5×5 k-mesh): 3 s (bands at 47 k-points) and 3 s (bands at 9 k-points) on 4 vCPUs (AMD EPYC).", "PBE0 single point with band energies (3 atoms, 4×4×4 k-mesh, bands at 1 k-point): 6 s on 16 vCPUs (AMD EPYC).", "Together these used 6.5 vCPU-minutes."]}}